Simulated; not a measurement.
{"formula": "AgSc(SeO4)2", "space_group": "R-3", "property": "spin–orbit splittings at the band edges", "method": {"name": "r²SCAN with spin–orbit coupling", "program": "dft", "known_error": "In our tests on 11 semiconductors with no atom heavier than tellurium, r²SCAN's split-off energies were typically 5% under the measured ones (in Carrier and Wei, arXiv:cond-mat/0403409), while its gaps are usually too narrow, and its spin splittings have had only one test against measurement (Sakano et al., arXiv:1205.3005)."}, "notes": ["The bands, and so the gap, were made self-consistent with spin–orbit coupling, with no atom moved.", "The crystal has an inversion, which with time reversal keeps every level twofold, so no band's spins are split.", "Coordinates of k are in the reciprocal axes of the conventional cell.", "The remaining notes are on the crystal's structure and ground state.", "r²SCAN puts Cu's and Ag's filled d levels too high, so such a compound's gap is typically 0.8 to 1.5 eV too narrow, and can close."], "values": {"r²SCAN_gap_without_the_coupling_eV": 3.3, "r²SCAN_gap_with_the_coupling_eV": 3.23, "valence_top_at": "zone-boundary point k = (0, 0, 1.5)", "conduction_bottom_at": "Γ", "valence_spin_splitting_meV": 0, "valence_spin_splitting_coefficient_α_eV_Å": 0, "conduction_spin_splitting_meV": 0, "conduction_spin_splitting_coefficient_α_eV_Å": 0}, "structure": {"cell": {"a": 5.018, "c": 21.956}, "sites": [["Ag", "3a", 0, 0, 0], ["Sc", "3b", 0, 0, 0.5], ["Se", "6c", 0, 0, 0.2497], ["O", "6c", 0, 0, 0.3233], ["O", "18f", 0.0179, 0.3642, 0.8902]], "relaxed_in": "r²SCAN", "starting_structure": "a calculated one from the Alexandria database"}, "ground_state": {"method": "r²SCAN", "program": "dft", "energy_above_hull_meV_per_atom": 43, "magnetic_order": "none"}, "notes_on_the_results": {"notes": ["Without the coupling, neither edge is a threefold level that lies clear of the other bands, so no split-off energy is given."]}, "run_times": {"this_property": ["r²SCAN+SOC single point with band energies (12 atoms, 81 k-points, with a search for the band edges over many further k-points): 12 s on 16 vCPUs (Intel Xeon)."]}}